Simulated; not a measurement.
{"formula": "LuRhPo", "space_group": "F-43m", "property": "orbital make-up of the electronic states", "method": {"name": "r²SCAN, with Löwdin's projections of the states", "program": "our DFT code", "known_error": "In our tests on 61 crystals, our DFT code and VASP agreed within 0.05 eV on a centre and 1 point on a share nine times in ten, but another choice of orbitals often changes a share by 10 to 60% of itself, and typically moves a centre by 0.1 eV, or by 0.3 for an early metal's d and 0.7 for a metal's p."}, "notes": ["Our DFT code projects the states on free atoms' orbitals, made orthogonal by Löwdin's method, and our own script averages over energy, so counts and shares are approximate.", "A shell's centre is the mean energy of the middle 80% of its filled states, over all its element's atoms, and its marks are the means around their 10% and 90% points. Its count includes its share of the bonds, so a formally empty shell has one too.", "Energies are from the Fermi level, and states are counted down to −12 eV, or −17 for Lu 5d and Po 6p. A shell may have gaps between its marks, so its centre is a mean and needn't be a level. Weight in a distant band can pull a mark far out, and the centre too.", "Densities of states are of both spins, and are converged to about 5%, except beside narrow peaks and in dips. Those at the Fermi level are averaged over about 0.1 eV, so beside a steep edge they take in its tail.", "The rest of the states lies in shells that aren't named, such as most elements' outer s, or in no orbital, as between the atoms. Most metals' empty p shells aren't projected on, so their neighbours' counts and shares take in part of that weight.", "The d shell of Lu is wide enough to take in part of the neighbours' states, so its weight in the filled states and at the Fermi level can be too high.", "r²SCAN puts Lu's filled 4f levels too high, so their centre is too shallow.", "These states are calculated without spin–orbit coupling, which would split Lu 4f and Po 6p.", "The remaining notes are on the crystal's structure and ground state.", "Nearly all the compounds of Po from which the hull is built are copies of like elements' compounds, so a missing competing phase is likelier than usual."], "structure": {"cell": {"a": 6.555}, "sites": [["Lu", "4a", 0, 0, 0], ["Rh", "4c", 0.25, 0.25, 0.25], ["Po", "4b", 0.5, 0.5, 0.5]], "relaxed_in": "r²SCAN", "starting_structure": "a calculated one, made by putting other elements into a structure from the Materials Project or the Crystallography Open Database, with its cell estimated from like compounds, by learned potentials and a fit to DFT's volumes"}, "values": {"filled_shells": {"Lu 5d": {"electrons_per_atom": 2.1, "centre_eV": -2.96, "lower_mark_eV": -8.9, "upper_mark_eV": -0.9}, "Lu 4f": {"electrons_per_atom": 14.0, "centre_eV": -5.26, "lower_mark_eV": -5.3, "upper_mark_eV": -5.2}, "Rh 4d": {"electrons_per_atom": 8.6, "centre_eV": -2.49, "lower_mark_eV": -4.6, "upper_mark_eV": -1.3}, "Po 6p": {"electrons_per_atom": 4.1, "centre_eV": -4.46, "lower_mark_eV": -6.0, "upper_mark_eV": -1.4}}, "states_at_the_fermi_level_per_eV_per_atom": 0.049, "mean_states_per_eV_per_atom_in_ranges_from_the_fermi_level": {"−1.5 to 0 eV": 0.55, "−0.3 to 0 eV": 0.052, "0 to 0.3 eV": 0.057, "0 to 1.5 eV": 0.26}, "shares_at_the_fermi_level_percent": {"Lu 5d": 50, "Po 6p": 19, "Rh 4d": 12, "the rest": 19}, "states_at_the_fermi_level_per_eV_per_atom_of_its_element": {"Lu 5d": 0.074, "Lu 4f": 0.0, "Rh 4d": 0.017, "Po 6p": 0.028}}, "ground_state": {"method": "r²SCAN", "program": "our DFT code", "energy_above_hull_meV_per_atom": 0, "magnetic_order": "none"}, "notes_on_the_results": {"notes": ["Within 1.5 eV of the Fermi level the density of states, per eV and atom and averaged over about 0.1 eV, is highest (1.33) at −1.40 eV. It stays above half of that from −2.93 to −0.88 eV, which reaches beyond those 1.5 eV. Within 1.5 eV of the Fermi level it is lowest (0.039) at −0.05 eV."]}, "run_times": {"this_property": ["Our DFT code, r²SCAN single point with density of states (3 atoms, 9×9×9 k-mesh, 17×17×17 k-mesh for the density of states): 39 s on 4 vCPUs (Intel Xeon)."]}}